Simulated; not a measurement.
{"formula": "Tl2Se3", "space_group": "C2/c", "property": "dielectric response", "method": {"name": "r²SCAN perturbation theory for the field, and r²SCAN+rVV10 finite displacements for the vibrations, at 0 K", "program": "dft", "known_error": "In our tests against measurements, in r²SCAN, electronic permittivities of main-group and closed-shell compounds were typically 4% too high (65 crystals)."}, "notes": ["In our tests on crystals that have gaps under 1.5 eV and no Pb or Bi, the electronic permittivity was up to 40% off.", "The indices and the reflectance, at normal incidence, hold well below the gap and above the vibrations, and the polarisability is by Clausius and Mossotti's relation. A single permittivity is a mean over directions, and the single index and the reflectance follow from the mean electronic permittivity. The principal indices are listed lowest first, and the birefringence is their spread.", "Tensors have x along a and y in the plane of a and b, and a Born tensor is that of the atom at its site's listed position, with a row for each direction of the field. An element's sites are numbered in the structure's order.", "The listed frequencies are harmonic, at Γ and transverse, with each degenerate set given once, and a negative one is imaginary. Stability away from Γ wasn't calculated.", "The values leave out spin–orbit coupling.", "The remaining notes are on the crystal's structure and ground state.", "Without spin–orbit coupling, a narrow gap in r²SCAN+rVV10 of a compound of Sb, Te, Hg or Tl can be too wide as well as too narrow."], "caution": "Some of these results are doubtful; see the notes after them.", "values": {"static_permittivity": null, "electronic_permittivity": 13.8, "ionic_permittivity": null, "refractive_index": 3.71, "principal_refractive_indices": [3.419, 3.449, 4.21], "birefringence": 0.791, "reflectance_below_the_gap": 0.331, "electronic_polarisability_Å3_per_formula_unit": 26.7, "static_permittivity_tensor": null, "electronic_permittivity_tensor": [[14.8, 0, 2.9], [0, 11.7, 0], [2.9, 0, 14.8]], "born_charges_e": [{"site": "Tl", "mean": 2.46, "tensor": [[2.15, -0.71, -0.16], [-0.61, 3.07, 0.16], [-0.37, 0, 2.16]]}, {"site": "Se1", "mean": -0.45, "tensor": [[-0.78, 0, 4.69], [0, -2.69, 0], [3.52, 0, 2.12]]}, {"site": "Se2", "mean": -2.23, "tensor": [[-1.76, -0.35, -2.18], [-0.54, -1.72, 0.22], [-1.39, 0.16, -3.22]]}], "infrared_active_frequencies_cm-1": [-36, 22, 30, 38, 40, 63, 71, 71, 84, 107, 139, 143], "permittivity_that_each_adds": null, "other_optical_frequencies_cm-1": [14, 32, 37, 46, 47, 53, 78, 91, 92, 103, 112, 148, 158, 243, 245], "highest_polar_longitudinal_frequency_cm-1": 155}, "structure": {"cell": {"a": 12.503, "b": 6.338, "c": 7.442, "beta": 110.74}, "sites": [["Tl", "8f", 0.1104, 0.1724, 0.4719], ["Se", "4e", 0, 0.644, 0.25], ["Se", "8f", 0.1869, 0.3373, 0.0648]], "relaxed_in": "r²SCAN+rVV10", "starting_structure": "a calculated one from the Materials Project"}, "ground_state": {"method": "r²SCAN+rVV10", "program": "dft", "energy_above_hull_meV_per_atom": 36, "magnetic_order": "none"}, "notes_on_the_results": {"notes": ["The least direct gap is only 0.97 eV in r²SCAN+rVV10, whose gaps are usually too narrow, so the electronic permittivity and the figures that grow with it may be too large. In our tests r²SCAN's ε∞ was 7% above measurement in GaAs, but 29% in Cu₂O, whose band edge has d states.", "The static permittivity is too unsure to count as a result. A vibration at Γ is imaginary, at 36i cm⁻¹, so in r²SCAN+rVV10 the crystal would distort, unless zero-point motion or heat holds it. The ions' response holds only at a minimum. Moving the atoms along the vibration at 36i cm⁻¹ would lower the space group to Cc. From the electrons and the real vibrations alone, the static permittivity would be 35.8 along b, and from 18.9 to 58.0 in the plane of a and c, with a mean of 37.6. That leaves out a polar vibration that came out imaginary or at zero, so a real crystal's value may be far higher for a field along that vibration's dipole.", "The lowest optical vibration's kinetic energy is 81% Se and 19% Tl, and the highest one's 100% Se.", "By site, the lowest vibration's kinetic energy is 66% Se2, 19% Tl and 15% Se1.", "The structure's symmetry forbids piezoelectricity.", "The remaining notes are on the crystal's structure and ground state.", "Learned potentials relaxed some other structures of this formula and put them higher, and DFT didn't calculate them, so one may still be lower."]}, "run_times": {"this_property": ["r²SCAN+rVV10 finite-difference Γ-point phonons with their ground state, 2 runs (10 atoms): 2.6 min (96 k-points) and 9.7 min (324 k-points) on 16 vCPUs (Intel Xeon).", "r²SCAN DFPT permittivity and Born charges with their ground state (10 atoms, 96 k-points, 294-point k-mesh for the density and further k-points of its own for the field's response): 1.8 min on 16 vCPUs (AMD EPYC).", "Together these used 3.8 vCPU-hours."]}}